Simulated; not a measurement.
{"formula": "Fe2Pt", "space_group": "C2/m", "property": "relaxed structure and formation energy", "method": {"name": "r²SCAN", "program": "dft", "known_error": "On magnetic metals in our tests, it missed measured formation enthalpies by 0.08 eV per atom and volumes by 2% on average. Its competing phases and elements may have used one too. Put on one zero, their energies agreed within 0.13 meV per atom in nine of ten, but about one magnetic run in fifty ended in another state."}, "notes": ["A learned potential took the relaxation's first steps, and DFT finished it. No distortion of lower symmetry was looked for, except any that an order of spins or orbitals brings, so the crystal may be unstable against one.", "The values with spin–orbit coupling rest on a further run, with no atom moved and the spins started along c. All the others leave it out.", "The hull is built from a list of measured and predicted phases of these elements, in the same method. Most of those were relaxed by a learned potential and then loosely by DFT, which in a few left the potential's cell as it was.", "In our tests the cohesive energies of 22 transition metals missed by 0.4 eV per atom on average, and a compound carries its elements' errors in proportion.", "The states at the Fermi level are averaged over about 0.1 eV.", "A label such as Fe1 counts that element's sites, in the structure's order.", "The formation energy is relative to ferromagnetic bcc Fe and fcc Pt.", "r²SCAN puts the magnetic metals Cr, Fe and Co too low in energy beside many of their compounds, so one that has been made can seem unstable, most of all where that element is among its competing phases. In our tests, the formation energies of CoSb, Co₂P, Zr₂Co, HfCo₂, FeGe, FeSi and Cr₃Si lay about 0.1 to 0.2 eV per atom above measured ones, but those of Pt's alloys with Cr or Fe (CrPt₃, FePt, FePt₃ and Fe₃Pt) lay about as far below.", "r²SCAN can give a metal moments that are too large, or that the real one lacks, and can choose the wrong order."], "structure": {"cell": {"a": 8.516, "b": 3.638, "c": 5.445, "beta": 107.34}, "sites": [["Fe", "2a", 0, 0, 0], ["Fe", "2c", 0, 0, 0.5], ["Fe", "4i", 0.3348, 0, 0.1696], ["Pt", "4i", 0.3373, 0, 0.6778]], "relaxed_in": "r²SCAN", "before_relaxation": {"source": "a calculated one from the Alexandria database", "space_group": "C2/m", "cell": {"a": 8.424, "b": 3.791, "c": 5.333, "beta": 109.08}, "sites": [["Fe", "2a", 0, 0, 0], ["Fe", "2c", 0, 0, 0.5], ["Fe", "4i", 0.3279, 0, 0.1662], ["Pt", "4i", 0.3405, 0, 0.6763]]}}, "values": {"formation_energy_eV_per_atom": -0.209, "energy_above_hull_meV_per_atom": 43, "cohesive_energy_eV_per_atom": 5.21, "band_gap_eV": 0.0, "states_at_fermi_level_per_eV_per_atom": 0.61, "unenhanced_sommerfeld_coefficient_mJ_per_K2_per_mol_of_atoms": 1.43, "density_g_per_cm3": 12.65, "volume_Å3_per_atom": 13.42, "magnetic_order": "ferromagnetic", "kind_of_order_is_decided_in_this_method": true, "net_moment_μB_per_formula_unit": 6.42, "formation_energy_with_spin_orbit_eV_per_atom": -0.202, "band_gap_with_spin_orbit_eV": 0.0, "states_at_fermi_level_with_spin_orbit_per_eV_per_atom": 0.66, "dimensions_of_bonding": 3, "is_polar": false, "nearest_neighbours_Å": {"Fe–Pt": 2.62}, "neighbours": {"Fe1": "4 Pt at 2.62 Å and 8 Fe (4 at 2.63 and 4 at 2.72 Å) [cuboctahedron]", "Fe2": "6 Pt (4 at 2.64 and 2 at 2.74 Å) and 6 Fe (4 at 2.65 and 2 at 2.72 Å) [cuboctahedron]", "Fe3": "5 Pt at 2.62 to 2.76 Å and 7 Fe at 2.63 to 2.72 Å [cuboctahedron]", "Pt": "10 Fe at 2.62 to 2.76 Å and 2 Pt at 2.75 Å [cuboctahedron]"}, "lowest_mixture_of_other_formulas": [{"formula": "Fe3Pt", "space_group": "Pm-3n", "share_of_atoms": 0.667, "formation_energy_eV_per_atom": -0.207, "structure_is_from": "Alexandria"}, {"formula": "FePt", "space_group": "P4/mmm", "share_of_atoms": 0.333, "formation_energy_eV_per_atom": -0.341, "structure_is_from": "the Materials Project"}], "energy_above_that_mixture_meV_per_atom": 43}, "notes_on_the_results": {"notes": ["Another structure of this formula, one from Alexandria in space group I4_1/amd, lies 9 meV per atom below the crystal. That structure has a formation energy of −0.217 eV per atom and 13.4 Å³ per atom, and is listed with 12 atoms in its primitive cell. On its own mesh of k-points, that structure's gap is zero in r²SCAN.", "The Fe₃Pt in the mixture lies 52 meV per atom below a measured form, which is in space group Pm-3m (COD 1523353)."]}, "run_times": {"relaxation_and_ground_state": ["The learned potential PET-OMat, first guess at the structure, which DFT may not use (6 atoms): 9 s on 4 vCPUs (AMD EPYC).", "r²SCAN single point, 7 runs (6 atoms): from 10 s (540 k-points, light settings) to 43 s (540 k-points, spin-polarised, light settings) on 4 vCPUs, summing to 2.2 min.", "r²SCAN single point, 13 runs (spin-polarised): from 9 s (12 atoms, 270 k-points, light settings) to 36 s (12 atoms, 600 k-points) on 16 vCPUs (AMD EPYC), summing to 3.0 min.", "r²SCAN relaxation, 7 runs (spin-polarised): from 9 s (12 atoms, 270 k-points, 3 steps) to 51 s (6 atoms, 1,323 k-points, 13 steps) on 16 vCPUs, summing to 3.0 min.", "r²SCAN single point (6 atoms, 540 k-points, spin-polarised, light settings): 39 s on 4 vCPUs (AMD EPYC).", "r²SCAN single point with band energies, 2 runs (6 atoms, 1,323 k-points, spin-polarised): 12 s (bands at 380 k-points) and 21 s (bands at 381 k-points) on 16 vCPUs (AMD EPYC).", "r²SCAN single point with density of states (6 atoms, 288 k-points, 2,304-point k-mesh for the density of states, spin-polarised): 13 s on 16 vCPUs (Intel Xeon).", "r²SCAN+SOC single point with density of states (6 atoms, 288 k-points, 2,304-point k-mesh for the density of states): 2.0 min on 16 vCPUs (AMD EPYC).", "Together these used 2.5 vCPU-hours."]}}